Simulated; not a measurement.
{"material": "amorphous La₂O₃ on GaN", "family": "amorphous insulators on GaN and silicon carbide", "design": {"channel": "GaN", "host": "La", "guest": null, "share": 0.3, "nitrogen": 0}, "what": "one periodic stack of amorphous La₂O₃ and GaN(0001), with two interfaces", "formula": "Ga120La38H18N120O66", "method": "Quenched from the melt with the learned potential PET-MAD, and partly relaxed in r²SCAN with the channel's inner planes held. The barriers use this stack's line-up, HSE06 edges for the channel, and dielectric-dependent PBE0 edges for the vibrating glass. The channel is two mirrored halves, whose backs are capped with hydrogen and face each other across a gap.", "check_against_measurements": {"summary": "Barriers for holes were compared with 18 photoemission values from three groups, mostly of simple oxides on GaN. A change of insulator within one group's values was 0.63 eV off, against 1.03 eV for predicting no change, but among the metal oxides alone it was hardly better than predicting no change. Barriers for electrons failed the same check (1.6 eV off, no better than no change), and oxynitrides, the interface's own dipole and the other properties are unchecked.", "properties": {"barrier for holes": {"bar": "missed, with an error in a change of 0.63 eV, where 0.5 was allowed and predicting no change gives 1.03", "least_change_taken_as_resolved": "0.65 eV"}}, "failed": {"barrier for electrons": "an error in a change of 1.63 eV, against a bar of 0.50 and 1.60 for predicting no change"}}, "caveats": ["The hybrid's gaps of these glasses can miss those of real films by about 2 eV either way. Silica's is 9.9 eV against a measured 8.9 (Afanas'ev and Stesmans, 2000), and MgO's barriers on GaN are 2.3 eV for holes and 0.1 for electrons, against a measured 1.2 and 2.8 (Supardan and colleagues, 2019)."], "caution": "Some of these results are doubtful; see the notes after them.", "against_photoemission": "In this design's mean, the barrier for holes is 0.65 eV below one group's measured value.", "quench_ps": 13.8, "barriers_ev": {"electrons": 1.354, "holes": 0.557}, "r2scan_gap_at_one_k_point_ev": 2.366, "largest_force_left_ev_angstrom": 0.086, "structure_from_learned_potential": {"lattice_angstrom": [[9.567, 5.524, 0.0], [-9.567, 5.524, 0.0], [0.0, 0.0, 47.239]], "sites_fractional": [["Ga", 0.9937, 0.4943, 0.5952], ["Ga", 0.1684, 0.84, 0.5928], ["Ga", 0.002, 0.0156, 0.5897], ["Ga", 0.1543, 0.3128, 0.5936], ["Ga", 0.3174, 0.6546, 0.5946], ["Ga", 0.3427, 0.1704, 0.5945], ["Ga", 0.4988, 0.5038, 0.5975], ["Ga", 0.6707, 0.8306, 0.5955], ["Ga", 0.5001, 0.9912, 0.5939], ["Ga", 0.6629, 0.3276, 0.594], ["Ga", 0.8323, 0.6651, 0.5973], ["Ga", 0.8314, 0.1665, 0.5857], ["N", 0.157, 0.6651, 0.5805], ["N", 0.34, 0.0029, 0.5802], ["N", 0.177, 0.1646, 0.5778], ["N", 0.3229, 0.4883, 0.5825], ["N", 0.4959, 0.8203, 0.5815], ["N", 0.5025, 0.3395, 0.5813], ["N", 0.6674, 0.6643, 0.5816], ["N", 0.8294, 0.9987, 0.5789], ["N", 0.6628, 0.1614, 0.5792], ["N", 0.8301, 0.4978, 0.5814], ["N", 0.9956, 0.8388, 0.5821], ["N", 0.9997, 0.3328, 0.5794], ["Ga", 0.1656, 0.6663, 0.5391], ["Ga", 0.3344, 0.001, 0.5389], ["Ga", 0.1693, 0.1672, 0.5374], ["Ga", 0.3331, 0.4987, 0.54], ["Ga", 0.4995, 0.8311, 0.5397], ["Ga", 0.5001, 0.3349, 0.5396], ["Ga", 0.6667, 0.6654, 0.54], ["Ga", 0.8318, 0.9976, 0.5372], ["Ga", 0.6641, 0.1662, 0.5377], ["Ga", 0.833, 0.5002, 0.5397], ["Ga", 0.9987, 0.8325, 0.5394], ["Ga", 0.0022, 0.3358, 0.5378], ["N", 0.0, 0.5, 0.5254], ["N", 0.1667, 0.8333, 0.5254], ["N", 0.0, 0.0, 0.5254], ["N", 0.1667, 0.3333, 0.5254], ["N", 0.3333, 0.6667, 0.5254], ["N", 0.3333, 0.1667, 0.5254], ["N", 0.5, 0.5, 0.5254], ["N", 0.6667, 0.8333, 0.5254], ["N", 0.5, 0.0, 0.5254], ["N", 0.6667, 0.3333, 0.5254], ["N", 0.8333, 0.6667, 0.5254], ["N", 0.8333, 0.1667, 0.5254], ["Ga", 0.0, 0.5, 0.484], ["Ga", 0.1667, 0.8333, 0.484], ["Ga", 0.0, 0.0, 0.484], ["Ga", 0.1667, 0.3333, 0.484], ["Ga", 0.3333, 0.6667, 0.484], ["Ga", 0.3333, 0.1667, 0.484], ["Ga", 0.5, 0.5, 0.484], ["Ga", 0.6667, 0.8333, 0.484], ["Ga", 0.5, 0.0, 0.484], ["Ga", 0.6667, 0.3333, 0.484], ["Ga", 0.8333, 0.6667, 0.484], ["Ga", 0.8333, 0.1667, 0.484], ["N", 0.1667, 0.6667, 0.4704], ["N", 0.3333, 1.0, 0.4704], ["N", 0.1667, 0.1667, 0.4704], ["N", 0.3333, 0.5, 0.4704], ["N", 0.5, 0.8333, 0.4704], ["N", 0.5, 0.3333, 0.4704], ["N", 0.6667, 0.6667, 0.4704], ["N", 0.8333, 1.0, 0.4704], ["N", 0.6667, 0.1667, 0.4704], ["N", 0.8333, 0.5, 0.4704], ["N", 0.0, 0.8333, 0.4704], ["N", 1.0, 0.3333, 0.4704], ["Ga", 0.1667, 0.6667, 0.429], ["Ga", 0.3333, 1.0, 0.429], ["Ga", 0.1667, 0.1667, 0.429], ["Ga", 0.3333, 0.5, 0.429], ["Ga", 0.5, 0.8333, 0.429], ["Ga", 0.5, 0.3333, 0.429], ["Ga", 0.6667, 0.6667, 0.429], ["Ga", 0.8333, 1.0, 0.429], ["Ga", 0.6667, 0.1667, 0.429], ["Ga", 0.8333, 0.5, 0.429], ["Ga", 0.0, 0.8333, 0.429], ["Ga", 1.0, 0.3333, 0.429], ["N", 0.0, 0.5, 0.4155], ["N", 0.1667, 0.8333, 0.4155], ["N", 0.0, 0.0, 0.4155], ["N", 0.1667, 0.3333, 0.4155], ["N", 0.3333, 0.6667, 0.4155], ["N", 0.3333, 0.1667, 0.4155], ["N", 0.5, 0.5, 0.4155], ["N", 0.6667, 0.8333, 0.4155], ["N", 0.5, 0.0, 0.4155], ["N", 0.6667, 0.3333, 0.4155], ["N", 0.8333, 0.6667, 0.4155], ["N", 0.8333, 0.1667, 0.4155], ["Ga", 0.0, 0.5, 0.374], ["Ga", 0.1667, 0.8333, 0.374], ["Ga", 0.0, 0.0, 0.374], ["Ga", 0.1667, 0.3333, 0.374], ["Ga", 0.3333, 0.6667, 0.374], ["Ga", 0.3333, 0.1667, 0.374], ["Ga", 0.5, 0.5, 0.374], ["Ga", 0.6667, 0.8333, 0.374], ["Ga", 0.5, 0.0, 0.374], ["Ga", 0.6667, 0.3333, 0.374], ["Ga", 0.8333, 0.6667, 0.374], ["Ga", 0.8333, 0.1667, 0.374], ["N", 0.1667, 0.6667, 0.3605], ["N", 0.3333, 1.0, 0.3605], ["N", 0.1667, 0.1667, 0.3605], ["N", 0.3333, 0.5, 0.3605], ["N", 0.5, 0.8333, 0.3605], ["N", 0.5, 0.3333, 0.3605], ["N", 0.6667, 0.6667, 0.3605], ["N", 0.8333, 1.0, 0.3605], ["N", 0.6667, 0.1667, 0.3605], ["N", 0.8333, 0.5, 0.3605], ["N", 0.0, 0.8333, 0.3605], ["N", 1.0, 0.3333, 0.3605], ["H", 0.3333, 1.0, 0.3389], ["H", 0.1667, 0.1667, 0.3389], ["H", 0.3333, 0.5, 0.3389], ["H", 0.5, 0.8333, 0.3389], ["H", 0.6667, 0.6667, 0.3389], ["H", 0.6667, 0.1667, 0.3389], ["H", 0.8333, 0.5, 0.3389], ["H", 0.0, 0.8333, 0.3389], ["H", 1.0, 0.3333, 0.3389], ["Ga", 0.9998, 0.4978, 0.9997], ["Ga", 0.1701, 0.8324, 0.9975], ["Ga", 0.9967, 0.9918, 0.9994], ["Ga", 0.168, 0.3376, 0.011], ["Ga", 0.3408, 0.674, 0.9989], ["Ga", 0.3348, 0.1691, 0.0009], ["Ga", 0.4874, 0.493, 0.0028], ["Ga", 0.6694, 0.8217, 0.9982], ["Ga", 0.516, 0.0005, 1.0], ["Ga", 0.6662, 0.3305, 0.9994], ["Ga", 0.8367, 0.6618, 0.9992], ["Ga", 0.8459, 0.1631, 0.9999], ["N", 0.1687, 0.6669, 0.0122], ["N", 0.3407, 0.0001, 0.0113], ["N", 0.1645, 0.1655, 0.0138], ["N", 0.3315, 0.5072, 0.0163], ["N", 0.5089, 0.8331, 0.0137], ["N", 0.5003, 0.3309, 0.0145], ["N", 0.6655, 0.6561, 0.0134], ["N", 0.8321, 0.9911, 0.0133], ["N", 0.6782, 0.1694, 0.0129], ["N", 0.8335, 0.4955, 0.0135], ["N", 0.0038, 0.8301, 0.013], ["N", 1.0, 0.3344, 0.0156], ["Ga", 0.1671, 0.6669, 0.0541], ["Ga", 0.3343, 0.9989, 0.0541], ["Ga", 0.166, 0.1635, 0.0562], ["Ga", 0.3357, 0.5039, 0.0572], ["Ga", 0.5018, 0.8335, 0.0548], ["Ga", 0.501, 0.3331, 0.0555], ["Ga", 0.6677, 0.6664, 0.0548], ["Ga", 0.8325, 0.9983, 0.0546], ["Ga", 0.6682, 0.1674, 0.0546], ["Ga", 0.833, 0.4996, 0.0547], ["Ga", 0.0006, 0.8321, 0.0545], ["Ga", 0.9969, 0.3337, 0.0567], ["N", 0.0, 0.5, 0.0685], ["N", 0.1667, 0.8333, 0.0685], ["N", 0.0, 0.0, 0.0685], ["N", 0.1667, 0.3333, 0.0685], ["N", 0.3333, 0.6667, 0.0685], ["N", 0.3333, 0.1667, 0.0685], ["N", 0.5, 0.5, 0.0685], ["N", 0.6667, 0.8333, 0.0685], ["N", 0.5, 0.0, 0.0685], ["N", 0.6667, 0.3333, 0.0685], ["N", 0.8333, 0.6667, 0.0685], ["N", 0.8333, 0.1667, 0.0685], ["Ga", 0.0, 0.5, 0.11], ["Ga", 0.1667, 0.8333, 0.11], ["Ga", 0.0, 0.0, 0.11], ["Ga", 0.1667, 0.3333, 0.11], ["Ga", 0.3333, 0.6667, 0.11], ["Ga", 0.3333, 0.1667, 0.11], ["Ga", 0.5, 0.5, 0.11], ["Ga", 0.6667, 0.8333, 0.11], ["Ga", 0.5, 0.0, 0.11], ["Ga", 0.6667, 0.3333, 0.11], ["Ga", 0.8333, 0.6667, 0.11], ["Ga", 0.8333, 0.1667, 0.11], ["N", 0.1667, 0.6667, 0.1235], ["N", 0.3333, 1.0, 0.1235], ["N", 0.1667, 0.1667, 0.1235], ["N", 0.3333, 0.5, 0.1235], ["N", 0.5, 0.8333, 0.1235], ["N", 0.5, 0.3333, 0.1235], ["N", 0.6667, 0.6667, 0.1235], ["N", 0.8333, 1.0, 0.1235], ["N", 0.6667, 0.1667, 0.1235], ["N", 0.8333, 0.5, 0.1235], ["N", 0.0, 0.8333, 0.1235], ["N", 1.0, 0.3333, 0.1235], ["Ga", 0.1667, 0.6667, 0.1649], ["Ga", 0.3333, 1.0, 0.1649], ["Ga", 0.1667, 0.1667, 0.1649], ["Ga", 0.3333, 0.5, 0.1649], ["Ga", 0.5, 0.8333, 0.1649], ["Ga", 0.5, 0.3333, 0.1649], ["Ga", 0.6667, 0.6667, 0.1649], ["Ga", 0.8333, 1.0, 0.1649], ["Ga", 0.6667, 0.1667, 0.1649], ["Ga", 0.8333, 0.5, 0.1649], ["Ga", 0.0, 0.8333, 0.1649], ["Ga", 1.0, 0.3333, 0.1649], ["N", 0.0, 0.5, 0.1785], ["N", 0.1667, 0.8333, 0.1785], ["N", 0.0, 0.0, 0.1785], ["N", 0.1667, 0.3333, 0.1785], ["N", 0.3333, 0.6667, 0.1785], ["N", 0.3333, 0.1667, 0.1785], ["N", 0.5, 0.5, 0.1785], ["N", 0.6667, 0.8333, 0.1785], ["N", 0.5, 0.0, 0.1785], ["N", 0.6667, 0.3333, 0.1785], ["N", 0.8333, 0.6667, 0.1785], ["N", 0.8333, 0.1667, 0.1785], ["Ga", 0.0, 0.5, 0.2199], ["Ga", 0.1667, 0.8333, 0.2199], ["Ga", 0.0, 0.0, 0.2199], ["Ga", 0.1667, 0.3333, 0.2199], ["Ga", 0.3333, 0.6667, 0.2199], ["Ga", 0.3333, 0.1667, 0.2199], ["Ga", 0.5, 0.5, 0.2199], ["Ga", 0.6667, 0.8333, 0.2199], ["Ga", 0.5, 0.0, 0.2199], ["Ga", 0.6667, 0.3333, 0.2199], ["Ga", 0.8333, 0.6667, 0.2199], ["Ga", 0.8333, 0.1667, 0.2199], ["N", 0.1667, 0.6667, 0.2335], ["N", 0.3333, 1.0, 0.2335], ["N", 0.1667, 0.1667, 0.2335], ["N", 0.3333, 0.5, 0.2335], ["N", 0.5, 0.8333, 0.2335], ["N", 0.5, 0.3333, 0.2335], ["N", 0.6667, 0.6667, 0.2335], ["N", 0.8333, 1.0, 0.2335], ["N", 0.6667, 0.1667, 0.2335], ["N", 0.8333, 0.5, 0.2335], ["N", 0.0, 0.8333, 0.2335], ["N", 1.0, 0.3333, 0.2335], ["H", 0.3333, 1.0, 0.2551], ["H", 0.1667, 0.1667, 0.2551], ["H", 0.3333, 0.5, 0.2551], ["H", 0.5, 0.8333, 0.2551], ["H", 0.6667, 0.6667, 0.2551], ["H", 0.6667, 0.1667, 0.2551], ["H", 0.8333, 0.5, 0.2551], ["H", 0.0, 0.8333, 0.2551], ["H", 1.0, 0.3333, 0.2551], ["O", 0.9058, 0.2552, 0.8448], ["La", 0.4806, 0.102, 0.6649], ["O", 0.4409, 0.6507, 0.7946], ["O", 0.424, 0.461, 0.9658], ["La", 0.9663, 0.2634, 0.6643], ["O", 0.822, 0.727, 0.891], ["O", 0.9472, 0.1952, 0.742], ["O", 0.2808, 0.1217, 0.6915], ["O", 0.5156, 0.9751, 0.632], ["O", 0.447, 0.0365, 0.8929], ["O", 0.4981, 0.5334, 0.6363], ["O", 0.1093, 0.3765, 0.9065], ["O", 0.3196, 0.8716, 0.7822], ["La", 0.6683, 0.1482, 0.8647], ["La", 0.7303, 0.0175, 0.7197], ["La", 0.5534, 0.0306, 0.7869], ["O", 0.1325, 0.0758, 0.9053], ["O", 0.6467, 0.3245, 0.9599], ["La", 0.4718, 0.263, 0.7351], ["O", 0.2773, 0.6399, 0.633], ["O", 0.3194, 0.6356, 0.7425], ["La", 0.2935, 0.8254, 0.7298], ["O", 0.8462, 0.6562, 0.6365], ["O", 0.1786, 0.8735, 0.6309], ["La", 0.3529, 0.4315, 0.814], ["O", 0.4357, 0.4536, 0.7252], ["La", 0.9903, 0.802, 0.8456], ["O", 0.6729, 0.7842, 0.96], ["O", 0.4734, 0.2074, 0.785], ["O", 0.3152, 0.1743, 0.9623], ["O", 0.9146, 0.1833, 0.9634], ["La", 0.7953, 0.7869, 0.6747], ["O", 0.9902, 0.8513, 0.7987], ["La", 0.1806, 0.6311, 0.933], ["La", 0.6797, 0.4995, 0.8733], ["O", 0.5299, 0.5657, 0.8476], ["O", 0.5662, 0.3327, 0.6872], ["La", 0.4866, 0.7729, 0.6548], ["O", 0.233, 0.1937, 0.7547], ["La", 0.2012, 0.3864, 0.7374], ["O", 0.5555, 0.0179, 0.9606], ["O", 0.2284, 0.2785, 0.8523], ["O", 0.7099, 0.8493, 0.6337], ["La", 0.3841, 0.045, 0.9402], ["La", 0.3403, 0.1662, 0.8716], ["O", 0.0122, 0.9928, 0.9609], ["La", 0.9243, 0.1691, 0.7961], ["La", 0.6847, 0.4029, 0.8004], ["O", 0.8403, 0.6501, 0.9602], ["La", 0.8982, 0.7066, 0.7604], ["O", 0.7085, 0.4302, 0.749], ["O", 0.0242, 0.8345, 0.6832], ["O", 0.0474, 0.1743, 0.6234], ["O", 0.6444, 0.2812, 0.6317], ["La", 0.222, 0.015, 0.7897], ["O", 0.2524, 0.5544, 0.8451], ["O", 0.7774, 0.2542, 0.7877], ["La", 0.1237, 0.0256, 0.6523], ["O", 0.6726, 0.6169, 0.7866], ["La", 0.6551, 0.7871, 0.8199], ["O", 0.3673, 0.7064, 0.9608], ["O", 0.111, 0.7174, 0.8935], ["La", 0.9815, 0.8216, 0.9283], ["La", 0.3242, 0.8182, 0.8611], ["O", 0.5977, 0.7915, 0.6994], ["O", 0.972, 0.4864, 0.6925], ["O", 0.1233, 0.695, 0.8324], ["O", 0.8256, 0.8228, 0.7301], ["O", 0.4691, 0.3871, 0.9023], ["La", 0.007, 0.4892, 0.8608], ["O", 0.026, 0.579, 0.7595], ["O", 0.3432, 0.1864, 0.634], ["O", 0.7989, 0.3758, 0.8915], ["O", 0.997, 0.4774, 0.961], ["O", 0.9712, 0.4541, 0.6336], ["La", 0.0673, 0.0299, 0.721], ["O", 0.2309, 0.9783, 0.8421], ["La", 0.5875, 0.8691, 0.9295], ["La", 0.1394, 0.2146, 0.9443], ["O", 0.8854, 0.9766, 0.8381], ["O", 0.3929, 0.7186, 0.9002], ["O", 0.7686, 0.0801, 0.9018], ["O", 0.7049, 0.9436, 0.7781], ["O", 0.1469, 0.3801, 0.789], ["La", 0.1193, 0.6867, 0.6601], ["O", 0.7523, 0.1905, 0.6887], ["O", 0.1679, 0.3257, 0.6885], ["O", 0.3408, 0.8416, 0.6818], ["O", 0.5637, 0.2797, 0.8463], ["La", 0.5567, 0.6745, 0.7474], ["O", 0.5224, 0.0321, 0.7359], ["O", 0.5509, 0.9381, 0.8359], ["O", 0.9177, 0.0294, 0.6821], ["La", 0.3878, 0.3735, 0.6712], ["La", 0.6103, 0.5082, 0.9432], ["La", 0.8747, 0.379, 0.7358], ["O", 0.8418, 0.5484, 0.8377], ["La", 0.9825, 0.1329, 0.874], ["O", 0.1318, 0.8939, 0.7458], ["La", 0.7771, 0.4457, 0.6621], ["La", 0.3378, 0.4952, 0.8837], ["O", 0.183, 0.8372, 0.9573], ["La", 0.8194, 0.2849, 0.9358], ["La", 0.2068, 0.6285, 0.793]]}, "structure_after_r2scan": {"lattice_angstrom": [[9.567, 5.524, 0.0], [-9.567, 5.524, 0.0], [0.0, 0.0, 47.239]], "sites_fractional": [["Ga", 0.992, 0.4959, 0.595], ["Ga", 0.1652, 0.8411, 0.5928], ["Ga", 0.0006, 0.0174, 0.5907], ["Ga", 0.1522, 0.3136, 0.5936], ["Ga", 0.3152, 0.6553, 0.5948], ["Ga", 0.3398, 0.1719, 0.5952], ["Ga", 0.4969, 0.5049, 0.5973], ["Ga", 0.668, 0.8312, 0.5955], ["Ga", 0.4984, 0.995, 0.5942], ["Ga", 0.662, 0.3302, 0.5941], ["Ga", 0.8305, 0.6677, 0.597], ["Ga", 0.8315, 0.167, 0.587], ["N", 0.1559, 0.6668, 0.5804], ["N", 0.3374, 0.0044, 0.5803], ["N", 0.1751, 0.1656, 0.5778], ["N", 0.3211, 0.4897, 0.5822], ["N", 0.4938, 0.8229, 0.5818], ["N", 0.5004, 0.3398, 0.5812], ["N", 0.6651, 0.6655, 0.5813], ["N", 0.8277, 0.9989, 0.5789], ["N", 0.6634, 0.1638, 0.5795], ["N", 0.8287, 0.5, 0.5811], ["N", 0.9935, 0.8402, 0.5815], ["N", 0.9983, 0.3341, 0.5793], ["Ga", 0.1653, 0.6666, 0.5393], ["Ga", 0.3341, 0.0014, 0.5393], ["Ga", 0.1691, 0.1671, 0.5377], ["Ga", 0.3326, 0.4987, 0.5402], ["Ga", 0.4991, 0.8313, 0.5401], ["Ga", 0.4996, 0.3349, 0.5399], ["Ga", 0.6665, 0.6657, 0.5401], ["Ga", 0.8318, 0.9979, 0.5376], ["Ga", 0.6644, 0.1665, 0.5382], ["Ga", 0.8327, 0.5006, 0.5399], ["Ga", 0.9981, 0.833, 0.5396], ["Ga", 0.0017, 0.3357, 0.538], ["N", 0.0, 0.5, 0.5254], ["N", 0.1667, 0.8333, 0.5254], ["N", 0.0, 0.0, 0.5254], ["N", 0.1667, 0.3333, 0.5254], ["N", 0.3333, 0.6667, 0.5254], ["N", 0.3333, 0.1667, 0.5254], ["N", 0.5, 0.5, 0.5254], ["N", 0.6667, 0.8333, 0.5254], ["N", 0.5, 0.0, 0.5254], ["N", 0.6667, 0.3333, 0.5254], ["N", 0.8333, 0.6667, 0.5254], ["N", 0.8333, 0.1667, 0.5254], ["Ga", 0.0, 0.5, 0.484], ["Ga", 0.1667, 0.8333, 0.484], ["Ga", 0.0, 0.0, 0.484], ["Ga", 0.1667, 0.3333, 0.484], ["Ga", 0.3333, 0.6667, 0.484], ["Ga", 0.3333, 0.1667, 0.484], ["Ga", 0.5, 0.5, 0.484], ["Ga", 0.6667, 0.8333, 0.484], ["Ga", 0.5, 0.0, 0.484], ["Ga", 0.6667, 0.3333, 0.484], ["Ga", 0.8333, 0.6667, 0.484], ["Ga", 0.8333, 0.1667, 0.484], ["N", 0.1667, 0.6667, 0.4704], ["N", 0.3333, 1.0, 0.4704], ["N", 0.1667, 0.1667, 0.4704], ["N", 0.3333, 0.5, 0.4704], ["N", 0.5, 0.8333, 0.4704], ["N", 0.5, 0.3333, 0.4704], ["N", 0.6667, 0.6667, 0.4704], ["N", 0.8333, 1.0, 0.4704], ["N", 0.6667, 0.1667, 0.4704], ["N", 0.8333, 0.5, 0.4704], ["N", 0.0, 0.8333, 0.4704], ["N", 1.0, 0.3333, 0.4704], ["Ga", 0.1667, 0.6667, 0.429], ["Ga", 0.3333, 1.0, 0.429], ["Ga", 0.1667, 0.1667, 0.429], ["Ga", 0.3333, 0.5, 0.429], ["Ga", 0.5, 0.8333, 0.429], ["Ga", 0.5, 0.3333, 0.429], ["Ga", 0.6667, 0.6667, 0.429], ["Ga", 0.8333, 1.0, 0.429], ["Ga", 0.6667, 0.1667, 0.429], ["Ga", 0.8333, 0.5, 0.429], ["Ga", 0.0, 0.8333, 0.429], ["Ga", 1.0, 0.3333, 0.429], ["N", 0.0, 0.5, 0.4155], ["N", 0.1667, 0.8333, 0.4155], ["N", 0.0, 0.0, 0.4155], ["N", 0.1667, 0.3333, 0.4155], ["N", 0.3333, 0.6667, 0.4155], ["N", 0.3333, 0.1667, 0.4155], ["N", 0.5, 0.5, 0.4155], ["N", 0.6667, 0.8333, 0.4155], ["N", 0.5, 0.0, 0.4155], ["N", 0.6667, 0.3333, 0.4155], ["N", 0.8333, 0.6667, 0.4155], ["N", 0.8333, 0.1667, 0.4155], ["Ga", 0.0, 0.5, 0.374], ["Ga", 0.1667, 0.8333, 0.374], ["Ga", 0.0, 0.0, 0.374], ["Ga", 0.1667, 0.3333, 0.374], ["Ga", 0.3333, 0.6667, 0.374], ["Ga", 0.3333, 0.1667, 0.374], ["Ga", 0.5, 0.5, 0.374], ["Ga", 0.6667, 0.8333, 0.374], ["Ga", 0.5, 0.0, 0.374], ["Ga", 0.6667, 0.3333, 0.374], ["Ga", 0.8333, 0.6667, 0.374], ["Ga", 0.8333, 0.1667, 0.374], ["N", 0.1667, 0.6667, 0.3605], ["N", 0.3333, 1.0, 0.3605], ["N", 0.1667, 0.1667, 0.3605], ["N", 0.3333, 0.5, 0.3605], ["N", 0.5, 0.8333, 0.3605], ["N", 0.5, 0.3333, 0.3605], ["N", 0.6667, 0.6667, 0.3605], ["N", 0.8333, 1.0, 0.3605], ["N", 0.6667, 0.1667, 0.3605], ["N", 0.8333, 0.5, 0.3605], ["N", 0.0, 0.8333, 0.3605], ["N", 1.0, 0.3333, 0.3605], ["H", 0.3333, 1.0, 0.3389], ["H", 0.1667, 0.1667, 0.3389], ["H", 0.3333, 0.5, 0.3389], ["H", 0.5, 0.8333, 0.3389], ["H", 0.6667, 0.6667, 0.3389], ["H", 0.6667, 0.1667, 0.3389], ["H", 0.8333, 0.5, 0.3389], ["H", 0.0, 0.8333, 0.3389], ["H", 1.0, 0.3333, 0.3389], ["Ga", 0.0004, 0.5004, 1.0], ["Ga", 0.1657, 0.8319, 0.9978], ["Ga", 0.9989, 0.995, 0.9991], ["Ga", 0.1685, 0.3394, 0.0102], ["Ga", 0.3402, 0.6755, 0.9983], ["Ga", 0.3383, 0.1741, 0.9994], ["Ga", 0.4917, 0.5009, 0.002], ["Ga", 0.6722, 0.8301, 0.9984], ["Ga", 0.5128, 0.0015, 0.999], ["Ga", 0.6696, 0.3298, 0.0001], ["Ga", 0.8298, 0.6605, 0.9979], ["Ga", 0.8475, 0.1659, 0.9993], ["N", 0.1694, 0.6691, 0.0127], ["N", 0.3385, 0.0026, 0.0109], ["N", 0.1682, 0.1686, 0.0134], ["N", 0.3321, 0.5087, 0.0159], ["N", 0.5079, 0.8356, 0.0134], ["N", 0.5035, 0.3357, 0.0138], ["N", 0.6659, 0.6627, 0.0135], ["N", 0.8366, 0.997, 0.0137], ["N", 0.6775, 0.1671, 0.013], ["N", 0.8336, 0.4985, 0.0135], ["N", 0.9991, 0.8289, 0.0126], ["N", 0.0007, 0.3365, 0.0157], ["Ga", 0.1673, 0.6672, 0.054], ["Ga", 0.3341, 0.9995, 0.0536], ["Ga", 0.1665, 0.164, 0.0556], ["Ga", 0.3356, 0.504, 0.0567], ["Ga", 0.5017, 0.8338, 0.0544], ["Ga", 0.5011, 0.3336, 0.0548], ["Ga", 0.6679, 0.6672, 0.0545], ["Ga", 0.8331, 0.9991, 0.0545], ["Ga", 0.668, 0.1665, 0.0544], ["Ga", 0.8331, 0.5004, 0.0545], ["Ga", 0.9995, 0.8316, 0.0541], ["Ga", 0.997, 0.3338, 0.0564], ["N", 0.0, 0.5, 0.0685], ["N", 0.1667, 0.8333, 0.0685], ["N", 0.0, 0.0, 0.0685], ["N", 0.1667, 0.3333, 0.0685], ["N", 0.3333, 0.6667, 0.0685], ["N", 0.3333, 0.1667, 0.0685], ["N", 0.5, 0.5, 0.0685], ["N", 0.6667, 0.8333, 0.0685], ["N", 0.5, 0.0, 0.0685], ["N", 0.6667, 0.3333, 0.0685], ["N", 0.8333, 0.6667, 0.0685], ["N", 0.8333, 0.1667, 0.0685], ["Ga", 0.0, 0.5, 0.11], ["Ga", 0.1667, 0.8333, 0.11], ["Ga", 0.0, 0.0, 0.11], ["Ga", 0.1667, 0.3333, 0.11], ["Ga", 0.3333, 0.6667, 0.11], ["Ga", 0.3333, 0.1667, 0.11], ["Ga", 0.5, 0.5, 0.11], ["Ga", 0.6667, 0.8333, 0.11], ["Ga", 0.5, 0.0, 0.11], ["Ga", 0.6667, 0.3333, 0.11], ["Ga", 0.8333, 0.6667, 0.11], ["Ga", 0.8333, 0.1667, 0.11], ["N", 0.1667, 0.6667, 0.1235], ["N", 0.3333, 1.0, 0.1235], ["N", 0.1667, 0.1667, 0.1235], ["N", 0.3333, 0.5, 0.1235], ["N", 0.5, 0.8333, 0.1235], ["N", 0.5, 0.3333, 0.1235], ["N", 0.6667, 0.6667, 0.1235], ["N", 0.8333, 1.0, 0.1235], ["N", 0.6667, 0.1667, 0.1235], ["N", 0.8333, 0.5, 0.1235], ["N", 0.0, 0.8333, 0.1235], ["N", 1.0, 0.3333, 0.1235], ["Ga", 0.1667, 0.6667, 0.1649], ["Ga", 0.3333, 1.0, 0.1649], ["Ga", 0.1667, 0.1667, 0.1649], ["Ga", 0.3333, 0.5, 0.1649], ["Ga", 0.5, 0.8333, 0.1649], ["Ga", 0.5, 0.3333, 0.1649], ["Ga", 0.6667, 0.6667, 0.1649], ["Ga", 0.8333, 1.0, 0.1649], ["Ga", 0.6667, 0.1667, 0.1649], ["Ga", 0.8333, 0.5, 0.1649], ["Ga", 0.0, 0.8333, 0.1649], ["Ga", 1.0, 0.3333, 0.1649], ["N", 0.0, 0.5, 0.1785], ["N", 0.1667, 0.8333, 0.1785], ["N", 0.0, 0.0, 0.1785], ["N", 0.1667, 0.3333, 0.1785], ["N", 0.3333, 0.6667, 0.1785], ["N", 0.3333, 0.1667, 0.1785], ["N", 0.5, 0.5, 0.1785], ["N", 0.6667, 0.8333, 0.1785], ["N", 0.5, 0.0, 0.1785], ["N", 0.6667, 0.3333, 0.1785], ["N", 0.8333, 0.6667, 0.1785], ["N", 0.8333, 0.1667, 0.1785], ["Ga", 0.0, 0.5, 0.2199], ["Ga", 0.1667, 0.8333, 0.2199], ["Ga", 0.0, 0.0, 0.2199], ["Ga", 0.1667, 0.3333, 0.2199], ["Ga", 0.3333, 0.6667, 0.2199], ["Ga", 0.3333, 0.1667, 0.2199], ["Ga", 0.5, 0.5, 0.2199], ["Ga", 0.6667, 0.8333, 0.2199], ["Ga", 0.5, 0.0, 0.2199], ["Ga", 0.6667, 0.3333, 0.2199], ["Ga", 0.8333, 0.6667, 0.2199], ["Ga", 0.8333, 0.1667, 0.2199], ["N", 0.1667, 0.6667, 0.2335], ["N", 0.3333, 1.0, 0.2335], ["N", 0.1667, 0.1667, 0.2335], ["N", 0.3333, 0.5, 0.2335], ["N", 0.5, 0.8333, 0.2335], ["N", 0.5, 0.3333, 0.2335], ["N", 0.6667, 0.6667, 0.2335], ["N", 0.8333, 1.0, 0.2335], ["N", 0.6667, 0.1667, 0.2335], ["N", 0.8333, 0.5, 0.2335], ["N", 0.0, 0.8333, 0.2335], ["N", 1.0, 0.3333, 0.2335], ["H", 0.3333, 1.0, 0.2551], ["H", 0.1667, 0.1667, 0.2551], ["H", 0.3333, 0.5, 0.2551], ["H", 0.5, 0.8333, 0.2551], ["H", 0.6667, 0.6667, 0.2551], ["H", 0.6667, 0.1667, 0.2551], ["H", 0.8333, 0.5, 0.2551], ["H", 0.0, 0.8333, 0.2551], ["H", 1.0, 0.3333, 0.2551], ["O", 0.8804, 0.2734, 0.8438], ["La", 0.485, 0.1146, 0.6677], ["O", 0.4095, 0.6641, 0.7926], ["O", 0.4313, 0.4756, 0.9653], ["La", 0.9477, 0.2613, 0.6645], ["O", 0.8051, 0.7464, 0.8893], ["O", 0.9242, 0.207, 0.7395], ["O", 0.2754, 0.1301, 0.6941], ["O", 0.5113, 0.9883, 0.6322], ["O", 0.4207, 0.0464, 0.8911], ["O", 0.4913, 0.5352, 0.6356], ["O", 0.0774, 0.3903, 0.9046], ["O", 0.2926, 0.8931, 0.7805], ["La", 0.644, 0.1608, 0.8641], ["La", 0.7048, 0.0248, 0.7215], ["La", 0.5256, 0.0481, 0.7861], ["O", 0.1078, 0.0862, 0.9033], ["O", 0.6542, 0.311, 0.9611], ["La", 0.4491, 0.2814, 0.7351], ["O", 0.2735, 0.6416, 0.6329], ["O", 0.2951, 0.6613, 0.7397], ["La", 0.263, 0.8537, 0.7281], ["O", 0.8388, 0.66, 0.636], ["O", 0.1625, 0.8696, 0.6306], ["La", 0.3182, 0.4423, 0.8111], ["O", 0.4095, 0.4715, 0.7234], ["La", 0.9671, 0.817, 0.8451], ["O", 0.6924, 0.8224, 0.9603], ["O", 0.4488, 0.2274, 0.7845], ["O", 0.3338, 0.1911, 0.9601], ["O", 0.9208, 0.189, 0.9632], ["La", 0.7869, 0.7953, 0.6758], ["O", 0.9628, 0.8691, 0.7988], ["La", 0.1688, 0.6356, 0.9325], ["La", 0.6536, 0.5148, 0.8722], ["O", 0.5037, 0.5745, 0.8455], ["O", 0.5606, 0.3539, 0.6873], ["La", 0.4801, 0.787, 0.6545], ["O", 0.2099, 0.2249, 0.7567], ["La", 0.1761, 0.4139, 0.7347], ["O", 0.5369, 0.0097, 0.9597], ["O", 0.1999, 0.2862, 0.8491], ["O", 0.7014, 0.8521, 0.6336], ["La", 0.3608, 0.0257, 0.9386], ["La", 0.3181, 0.1788, 0.8701], ["O", 0.0276, 0.0007, 0.9611], ["La", 0.8999, 0.1872, 0.7956], ["La", 0.6594, 0.4226, 0.7999], ["O", 0.8122, 0.6385, 0.9591], ["La", 0.8757, 0.7301, 0.7597], ["O", 0.6868, 0.4528, 0.7483], ["O", 0.0154, 0.8245, 0.6845], ["O", 0.0395, 0.173, 0.6227], ["O", 0.6425, 0.2913, 0.6318], ["La", 0.1966, 0.0388, 0.7901], ["O", 0.2268, 0.5677, 0.8441], ["O", 0.7523, 0.272, 0.7854], ["La", 0.1216, 0.0249, 0.655], ["O", 0.647, 0.6377, 0.785], ["La", 0.6288, 0.8009, 0.8178], ["O", 0.3597, 0.7037, 0.9602], ["O", 0.0927, 0.7316, 0.8953], ["La", 0.9542, 0.8165, 0.928], ["La", 0.3011, 0.8299, 0.8603], ["O", 0.5862, 0.8025, 0.6982], ["O", 0.9634, 0.4763, 0.6923], ["O", 0.0956, 0.7065, 0.8325], ["O", 0.8131, 0.8522, 0.7289], ["O", 0.4362, 0.3907, 0.9006], ["La", 0.9812, 0.5028, 0.8611], ["O", 0.0013, 0.6011, 0.7573], ["O", 0.3356, 0.1901, 0.6343], ["O", 0.7676, 0.3882, 0.8929], ["O", 0.9954, 0.4812, 0.9617], ["O", 0.9662, 0.457, 0.633], ["La", 0.0508, 0.0644, 0.7219], ["O", 0.2059, 0.9899, 0.8412], ["La", 0.5803, 0.8671, 0.9289], ["La", 0.1373, 0.2174, 0.9428], ["O", 0.8542, 0.9984, 0.8353], ["O", 0.3754, 0.7304, 0.899], ["O", 0.7495, 0.0907, 0.901], ["O", 0.6739, 0.9586, 0.775], ["O", 0.1127, 0.4025, 0.7865], ["La", 0.1112, 0.6857, 0.6605], ["O", 0.7241, 0.1849, 0.6862], ["O", 0.1494, 0.318, 0.6883], ["O", 0.3307, 0.8543, 0.6808], ["O", 0.5436, 0.2933, 0.8458], ["La", 0.5259, 0.6879, 0.7459], ["O", 0.4977, 0.0552, 0.7339], ["O", 0.5242, 0.9534, 0.8342], ["O", 0.9133, 0.0335, 0.6793], ["La", 0.3752, 0.3803, 0.6705], ["La", 0.5841, 0.4547, 0.9418], ["La", 0.8492, 0.3939, 0.7366], ["O", 0.8148, 0.5644, 0.8373], ["La", 0.9583, 0.1434, 0.872], ["O", 0.107, 0.924, 0.7466], ["La", 0.77, 0.4557, 0.662], ["La", 0.3143, 0.5066, 0.8812], ["O", 0.1644, 0.8291, 0.9581], ["La", 0.827, 0.2914, 0.9334], ["La", 0.1802, 0.6502, 0.7915]]}, "definitions": "The barrier for holes is the channel's valence edge less the insulator's, and that for electrons is the insulator's conduction edge less the channel's. By our own rule, the glass's valence edge passes over one filled level for every 20 anions, which in oxides usually puts it 0.2 to 0.7 eV under the highest, and with nitrogen can put it further. Its conduction edge passes over up to as many empty levels that are spread over fewer than ten atoms.", "notes_on_the_results": {"known_limit": "Against 12 measured cases on GaN and SiC, ten of this method's conduction edges were within about 0.8 eV, as often high as low. MgO's was about 3 eV too low, and that of an oxide of Al and Ti 1.5 eV too high. So a change in the barrier for electrons between insulators was no better than predicting none. "}, "run_times": ["r²SCAN and HSE06 on the channel's crystal (4 atoms): 11 s on 16 vCPUs (Intel Xeon).", "melt, quench and vibrations of the glass with PET-MAD, 6 runs (90 atoms): 837 to 2,904 s each on 4 vCPUs (AMD EPYC, Intel Xeon).", "r²SCAN relaxation of the glass in the DFT code, 6 runs (90 atoms): 275 to 450 s each on 16 vCPUs (AMD EPYC, Intel Xeon).", "levels of the glass in the DFT code, once with HSE06 and twice with dielectric-dependent PBE0, 6 runs (90 atoms): 260 to 976 s each on 16 vCPUs (AMD EPYC, Intel Xeon).", "melt and quench of the insulator on the channel with PET-MAD, 10 runs (272 atoms): 720 to 1,676 s each on 16 vCPUs (AMD EPYC, Intel Xeon).", "r²SCAN relaxation of the stack in the DFT code, 10 runs (362 atoms): 580 to 2,329 s each on 16 vCPUs (AMD EPYC, Intel Xeon)."]}